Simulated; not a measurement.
{"formula": "InGeF5", "space_group": "C2/m", "property": "band gap", "method": {"name": "HSE06, without phonons or spin–orbit coupling, but for the values that name the coupling", "program": "dft"}, "notes": ["Coordinates of k are in the reciprocal axes of the conventional cell."], "caution": "The crystal's structure or ground state is in some doubt; see the notes after the results.", "values": {"band_gap_eV": 4.01, "gap_type": "indirect", "valence_top_at": "zone-boundary point k = (0.5, 0.5, −0.5)", "conduction_bottom_at": "zone-boundary point k = (0, 0, 0.5)", "least_direct_gap_eV": 5.11, "least_direct_gap_at": "zone-boundary point k = (0, 0, 0.5)", "band_gap_with_spin_orbit_eV": 4.01}, "structure": {"cell": {"a": 9.576, "b": 4.085, "c": 6.593, "beta": 124.91}, "sites": [["In", "2a", 0, 0, 0], ["Ge", "2d", 0, 0.5, 0.5], ["F", "2b", 0, 0.5, 0], ["F", "4i", 0.0513, 0, 0.3531], ["F", "4i", 0.2605, 0, 0.1714]], "relaxed_in": "r²SCAN+rVV10", "starting_structure": "a calculated one from the Alexandria database"}, "ground_state": {"method": "r²SCAN+rVV10", "program": "dft", "energy_above_hull_meV_per_atom": 158, "band_gap_eV": 3.01, "magnetic_order": "none"}, "notes_on_the_results": {"notes": ["Spin–orbit coupling doesn't change the gap in r²SCAN on this structure, and so is taken not to change HSE06's.", "The remaining notes are on the crystal's structure and ground state.", "The crystal's relaxation moved far from the starting structure."], "on_the_method": {"known_error": "In our tests on ten ionic halides to which it gave 4 to 6 eV, HSE06 was 1.1 to 2.6 eV narrower than the measured band gap."}}, "run_times": {"this_property": ["HSE06 single point with band energies (7 atoms, 60 k-points, bands at 6 k-points): 9 s on 16 vCPUs (AMD EPYC).", "r²SCAN single point, 2 runs (7 atoms): 5 s (100 k-points) and 10 s (384 k-points) on 4 vCPUs (AMD EPYC).", "r²SCAN single point with band energies, 3 runs (7 atoms, 100 k-points): from 6 s (bands at 25 k-points) to 11 s (bands at 178 k-points) on 4 vCPUs (Intel Xeon), summing to 24 s.", "r²SCAN+SOC single point with band energies (7 atoms, 100 k-points, with a search for the band edges over many further k-points): 8 s on 16 vCPUs (AMD EPYC).", "Together these used 7.1 vCPU-minutes.", "Of these, the runs added for a study of the band edges with spin–orbit coupling (methods run: r²SCAN, r²SCAN+SOC) used 4.7 vCPU-minutes.", "A calculation may also rest on runs that weren't added for it."]}}